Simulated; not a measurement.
{"formula": "Hf2ZrN4", "space_group": "Cmcm", "property": "surface energy and band edges", "of": {"face": "(0 0 1)", "termination": "half a plane of ZrN, with N at 1.35 Å beneath it as cut"}, "method": {"name": "r²SCAN on a slab, with HSE06 for the band edges that are marked so", "program": "dft", "known_error": "In our tests on ten faces, ionisation energies were on average 0.4 eV off in HSE06 and 0.8 in r²SCAN, and up to 1.1 and 1.7 too low (MgO), and seven faces' affinities 0.3 and 0.4 eV off on average, and up to 0.9 and 1.2; the surface energy is untested."}, "notes": ["The cut leaves half of one plane on each side, and a face that ends in a whole plane can have very different values.", "The cut breaks 18.7 Zr–N (2.38 to 2.87 Å) and 6.2 Hf–N (2.14 Å) bonds per nm², for the two new faces together.", "The slab is bare and stoichiometric. A learned potential (PET-OMat) chose its cut and starting positions, from which r²SCAN relaxed it, with its middle held. A reconstruction may have been missed.", "The values leave out spin–orbit coupling."], "caution": "The crystal's structure or ground state is in some doubt; see the notes after the results.", "structure": {"cell": {"a": 3.105, "b": 10.362, "c": 10.425}, "sites": [["Hf", "8f", 0, 0.3684, 0.0726], ["Zr", "4c", 0, 0.1151, 0.25], ["N", "4a", 0, 0, 0], ["N", "4c", 0, 0.4726, 0.25], ["N", "8f", 0, 0.27, 0.6205]], "relaxed_in": "r²SCAN", "starting_structure": "a calculated one from the Open Quantum Materials Database", "slab": {"atoms": 56, "thickness_A": 20.8, "surface_cell": {"a": 3.1, "b": 10.36, "gamma": 90.0}}}, "values": {"surface_energy_J_per_m2": 1.63, "ionisation_energy_eV": 5.06, "electron_affinity_eV": 4.81, "ionisation_energy_hse06_eV": 5.47, "electron_affinity_hse06_eV": 4.73, "gap_at_face_eV": 0.25, "tensile_surface_stress_averaged_over_directions_N_per_m": -3.8, "outer_atoms_move_out_from_slab_middle_A": {"N": 0.02, "Zr": -0.46}}, "ground_state": {"method": "r²SCAN", "program": "dft", "energy_above_hull_meV_per_atom": 0, "magnetic_order": "none"}, "notes_on_the_results": {"notes": ["Relaxing forms new Zr–N bonds of 2.17 Å in place of severed ones.", "The remaining notes are on the crystal's structure and ground state.", "In r²SCAN, a gap as narrow as this crystal's is often half the real one, or less."]}, "run_times": {"this_property": ["The learned potential PET-OMat, first guess at the structure, which DFT may not use (14 atoms): 8 s on 4 vCPUs (AMD EPYC).", "The learned potential PET-OMat, screening and relaxations of candidate slabs, 3 runs (at most 128 atoms): from 2.3 min (1 face) to 5.2 min (14 faces) on 16 vCPUs (AMD EPYC), summing to 9.8 min.", "r²SCAN relaxation in a fixed cell (28 atoms, 24 k-points, cell with vacuum, 7 steps): 27 s on 16 vCPUs (Intel Xeon).", "r²SCAN relaxation in a fixed cell (70 atoms, 12 k-points, cell with vacuum, 7 steps): 5 s on one H100 GPU.", "r²SCAN single point, 3 runs: from 15 s (14 atoms, 225 k-points) to 70 s (28 atoms, 30 k-points, cell with vacuum) on 4 vCPUs (Intel Xeon), summing to 2.2 min.", "r²SCAN single point (70 atoms, 15 k-points, cell with vacuum): 4 s on one H100 GPU.", "r²SCAN relaxation in a fixed cell, 4 runs (cell with vacuum): from 38 s (42 atoms, 16 k-points, 6 steps) to 80 s (112 atoms, 12 k-points, 5 steps) on 16 vCPUs (AMD EPYC), summing to 4.3 min.", "r²SCAN single point, 6 runs (cell with vacuum): from 20 s (42 atoms, 12 k-points) to 57 s (112 atoms, 15 k-points) on 16 vCPUs (AMD EPYC), summing to 3.8 min.", "r²SCAN single point, 2 runs: 23 s (14 atoms, 200 k-points) and 32 s (28 atoms, 12 k-points, cell with vacuum) on 4 vCPUs (AMD EPYC).", "r²SCAN single point with band energies, 3 runs (cell with vacuum): from 92 s (56 atoms, 30 k-points, bands at 23 k-points) to 2.5 min (70 atoms, 20 k-points, bands at 23 k-points) on 16 vCPUs (AMD EPYC), summing to 6.0 min.", "r²SCAN single point with band energies, 2 runs (14 atoms, bands at 1 k-point): 12 s (96 k-points) and 17 s (180 k-points) on 4 vCPUs (AMD EPYC).", "HSE06 single point with band energies, 2 runs (14 atoms, 96 k-points): 30 s (bands at 1 k-point) and 39 s (bands at 6 k-points) on 16 vCPUs (AMD EPYC).", "HSE06 single point, 3 runs (cell with vacuum): from 67 s (28 atoms, 12 k-points) to 4.8 min (70 atoms, 6 k-points) on 16 vCPUs (AMD EPYC), summing to 9.0 min.", "Together these used 9.5 vCPU-hours and 9 s of an H100.", "These runs were for 3 cuts of its faces together."]}}